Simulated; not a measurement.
{"formula": "Li2ScNpTe4", "space_group": "P2/m", "property": "magnetic ground state among collinear orders", "method": {"name": "r²SCAN+rVV10", "program": "dft", "known_error": "On compounds of Ce, Yb and the actinides in our tests, it told rightly whether a magnet has a net moment or is an antiferromagnet in 29 of 41, and gave moments to 30 of 43 that have no magnetic order."}, "notes": ["The moments are spins alone, and a site's is that within a sphere whose radius is about 0.4 of its atom's shortest bond.", "A label such as Te2 counts that element's sites, in the structure's order.", "The values with spin–orbit coupling rest on a further run, with no atom moved and the spins started along c. All the others leave it out. A small change in an actinide's spin doesn't show that the coupling matters little.", "A partly filled 5f shell has several states in r²SCAN, and a calculation can end in one that is up to 0.1 eV per atom above the lowest, with another gap and another ranking of the magnetic orders.", "The moments on neptunium are the spins alone, without the orbital moment, which opposes the spin and is usually as large or larger. The real moments on neptunium, and their order, may be quite different, or they may vanish.", "With spin–orbit coupling a gap in r²SCAN+rVV10 is usually too narrow, so it needn't be nearer the real one than the gap without."], "caution": "Some of these results are doubtful; see the notes after them.", "structure": {"cell": {"a": 7.443, "b": 4.288, "c": 7.402, "beta": 109.43}, "sites": [["Li", "1a", 0, 0, 0], ["Li", "1e", 0.5, 0.5, 0], ["Sc", "1f", 0, 0.5, 0.5], ["Np", "1g", 0.5, 0, 0.5], ["Te", "2m", 0.234, 0, 0.7476], ["Te", "2n", 0.2319, 0.5, 0.2433]], "relaxed_in": "r²SCAN+rVV10", "starting_structure": "a calculated one from the Alexandria database"}, "values": {"magnetic_order": "ferromagnetic", "kind_of_order_is_decided_in_this_method": true, "net_moment_μB_per_formula_unit": 4.0, "magnetisation_T": 0.21, "site_moments_μB": {"Sc": 0.03, "Np": 3.8, "Te2": -0.03}, "with_spin_orbit": {"sizes_of_spin_moments_μB": {"Np": 3.65}, "net_spin_moment_μB_per_formula_unit": 3.88}, "without_it_on_the_same_k_points": {"sizes_of_spin_moments_μB": {"Np": 3.8}, "net_spin_moment_μB_per_formula_unit": 4.0}, "list_of_orders": [{"order": "parallel spins", "energy_meV_per_magnetic_atom": 0}, {"order": "spins opposed in none of the Np–Np pairs at 4.29 Å, all at 7.40 Å and all at 7.44 Å", "energy_meV_per_magnetic_atom": 1.3}, {"order": "spins opposed in all of the Np–Np pairs at 4.29 Å, all at 7.40 Å and none at 7.44 Å", "energy_meV_per_magnetic_atom": 5.8}, {"order": "spins opposed in all of the Np–Np pairs at 4.29 Å, half at 7.40 Å and half at 7.44 Å", "energy_meV_per_magnetic_atom": 6.6}]}, "ground_state": {"method": "r²SCAN+rVV10", "program": "dft", "energy_above_hull_meV_per_atom": 21}, "notes_on_the_results": {"notes": ["By their coarse meshes of k-points, the list's energies can be several meV off.", "This is the lowest state found from nine collinear starts. The list's distances and energies, per Np, are from rougher runs with fewer k-points, on the structure relaxed from parallel spins. With the two compared states relaxed and with the full k-points, the best other state lies 14.1 meV per Np higher. The list leaves out further states, from +6.7 up.", "In r²SCAN+rVV10, a gap as narrow as this crystal's is often half the real one, or less."]}}